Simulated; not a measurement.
{"material": "amorphous As₃₇Se₄₆Te₁₇", "nominal_atomic_percent": {"As": 37.0, "Se": 46.0, "Te": 17.0}, "how_its_cells_were_made": "A learned potential (a NEP) cooled 6 melts of about 100 atoms (starting temperature 1200 K) at 0.7 K/ps, under 0.3 GPa, and another, PET-MAD, annealed them. VASP, in r²SCAN+rVV10 without spin, then relaxed each glass's atoms and volume at 0 K. The melts were cooled under a load, which was chosen to bring six trial glasses near their measured densities. So fast a quench leaves more disorder than a real glass has, and the composition may really crystallise or unmix.", "cell": "Number 5 of 6. One cell's values scatter about the glass's.", "atoms_in_the_cell": {"As": 36, "Se": 45, "Te": 17}, "structure": {"method": "A learned potential's quench, last relaxed in r²SCAN+rVV10 by our DFT code.", "cubic_cell_side_angstrom": 14.366, "positions_angstrom": {"As": [[2.05, 3.3, 3.07], [3.49, 11.44, 9.48], [12.02, 0.31, 12.92], [10.99, 7.03, 11.16], [3.18, 0.4, 0.77], [9.82, 9.71, 14.07], [12.69, 0.31, 2.15], [0.12, 7.17, 12.45], [2.77, 9.05, 2.62], [3.61, 0.29, 11.77], [3.51, 11.24, 12.02], [4.63, 0.13, 4.54], [8.61, 6.18, 3.35], [7.89, 3.06, 1.77], [6.51, 11.89, 5.4], [13.83, 11.09, 3.9], [4.83, 11.96, 2.36], [1.24, 5.53, 8.18], [13.49, 10.07, 0.68], [11.95, 8.09, 3.68], [6.84, 1.98, 7.03], [10.36, 5.98, 1.49], [2.23, 13.85, 4.61], [4.51, 3.55, 10.75], [11.34, 1.78, 4.89], [4.87, 7.79, 7.28], [9.97, 11.77, 12.62], [7.14, 10.51, 10.01], [0.83, 2.36, 7.42], [11.86, 2.5, 8.93], [9.0, 9.71, 4.32], [14.27, 12.05, 11.66], [9.71, 5.53, 7.98], [14.09, 4.65, 0.74], [12.43, 11.09, 10.25], [3.51, 8.14, 10.2]], "Se": [[8.13, 4.28, 9.32], [7.44, 9.79, 6.15], [5.33, 6.79, 9.37], [1.83, 13.83, 13.29], [7.17, 11.9, 3.06], [2.62, 2.44, 11.86], [11.94, 13.37, 9.41], [9.28, 8.72, 11.92], [14.11, 10.6, 8.52], [4.64, 0.92, 6.85], [2.32, 11.54, 5.57], [11.96, 8.54, 14.08], [10.43, 0.74, 2.91], [3.85, 9.95, 4.63], [13.54, 1.86, 3.82], [5.28, 13.48, 0.56], [9.91, 7.67, 9.09], [9.91, 3.87, 0.57], [13.06, 12.08, 13.77], [6.8, 5.14, 2.15], [12.95, 1.77, 0.18], [14.13, 2.51, 9.64], [13.25, 7.94, 10.51], [2.39, 7.38, 7.14], [7.89, 8.37, 2.64], [10.39, 8.1, 5.5], [9.11, 11.35, 8.94], [13.97, 8.78, 4.77], [7.89, 1.14, 4.99], [10.54, 4.06, 4.88], [4.67, 9.11, 12.07], [1.81, 13.39, 2.26], [2.05, 3.8, 0.73], [0.05, 4.26, 6.18], [6.32, 6.43, 5.91], [4.39, 9.98, 1.06], [13.63, 4.91, 12.72], [5.85, 1.76, 10.34], [11.98, 10.98, 2.36], [1.34, 10.15, 12.08], [11.83, 4.89, 8.95], [2.76, 3.65, 8.12], [5.74, 12.21, 9.01], [3.95, 6.96, 2.71], [14.3, 6.82, 1.59]], "Te": [[7.12, 6.59, 12.72], [2.44, 5.6, 4.31], [12.32, 5.4, 3.34], [8.81, 4.66, 11.77], [8.48, 13.39, 6.33], [9.47, 13.75, 10.02], [14.31, 12.82, 7.33], [2.43, 13.81, 9.55], [4.49, 2.22, 2.97], [10.69, 2.03, 11.3], [5.16, 4.62, 13.37], [12.28, 12.43, 5.51], [6.55, 2.33, 13.94], [9.84, 13.89, 14.19], [2.22, 6.08, 11.21], [7.35, 11.6, 12.45], [5.39, 4.04, 6.15]]}}, "density": {"method": "The volume that VASP's r²SCAN+rVV10 gave after the learned potential's quench.", "known_error": "It was about 4% under the measured density in 32 chalcogenide glasses and films.", "g_per_cm3": 4.72}, "thermal_conductivity": {"method": "Calculated by the harmonic theory of Allen and Feldman, in r²SCAN+rVV10 without spin, by our plane-wave PAW DFT code. That relaxed the cell's atoms again at its volume, to 0.003 eV/Å, and found its force constants by perturbation theory, at 300 eV and Γ. They were interpolated to 4×4×4 wavevectors, with the long-ranged forces of the Born charges. A mode's diffusivity sums its couplings to the others by the heat flux, and we gave that sum's delta function a Gaussian's standard deviation of 0.35 meV, which is four spacings of the lower half of the modes. The modes have Bose–Einstein statistics, and the structure is frozen at every temperature. Anharmonicity, the long free paths of sound waves, any electrons' heat and a film's interfaces are left out.", "known_error": "It usually reads low, and it failed its check on changes. For about 35 chalcogenide glasses and films at room temperature, it gave a median of about 0.75 of the measured value, and 0.6 to 1.15 for eight in ten. Most bulk selenides read about 0.7, as did Ge₂Sb₂Te₅, the best-measured film, while one laboratory's films and two Te-rich glasses mostly read high. It followed the changes among bulk Ge–Ga–Se glasses, but among like tellurides it did worse than assuming none. Other temperatures are unchecked, and many such glasses soften or crystallise below 600 K.", "at_300_k_w_per_m_k": 0.141, "along_x_y_and_z_at_300_k_w_per_m_k": [0.134, 0.148, 0.142], "by_temperature_w_per_m_k": {"100 K": 0.13, "150 K": 0.136, "200 K": 0.139, "250 K": 0.141, "300 K": 0.141, "400 K": 0.142, "500 K": 0.143, "600 K": 0.143}}, "dielectric_response": {"method": "Perturbation theory in r²SCAN+rVV10 by our DFT code, on one shifted k-point, with the ions' part from the harmonic modes at Γ. One soft mode can dominate that part in a cell.", "known_error": "These weren't checked against measurements, and defect levels in a quenched cell's gap can inflate them. In 99 chalcogenide cells the electronic constant was a median 6% above that of a method in VASP, and the static one 9%. In this cell, the program warned that the k-points may be too few for this response.", "electronic_dielectric_constant": 10.1, "static_dielectric_constant": 15.9, "mean_born_charges_e": {"As": 1.69, "Se": -1.29, "Te": -0.16}}, "run_times": ["r²SCAN+rVV10 relaxation, perturbation theory with a field and Allen–Feldman sums in our DFT code (98 atoms): 1,014 s on 16 vCPUs (AMD EPYC)."]}